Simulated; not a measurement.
{"formula": "Sc2Au3Al5", "space_group": "Cmc2_1", "property": "plasma frequency and Fermi velocity", "method": {"name": "r²SCAN", "program": "The DFT code and BoltzTraP2 26.3.1", "known_error": "In our tests on 28 metals, its plasma frequencies missed the measured ones by 13% in the median and were mostly too high, most of all in the magnets Fe and FeSn, at 1.7 and 2.6 times the measured."}, "notes": ["BoltzTraP2 interpolated the bands from 1955 irreducible k-points. The sums over the Fermi surface are at 300 K, without spin–orbit coupling. The plasma frequency is Drude's, unscreened. All electrons are taken to have one mean free path λ, which isn't calculated. Correlations that make electrons heavier are left out."], "values": {"plasma_frequency_eV": 3.34, "rms_fermi_velocity_1e5_m_per_s": 5.16, "resistivity_times_mean_free_path_1e-16_ohm_m2": 24.0, "lowest_plasma_frequency_eV": 1.61, "highest_plasma_frequency_eV": 4.78, "resistivity_times_mean_free_path_along_best_axis_1e-16_ohm_m2": 11.8, "resistivity_times_mean_free_path_along_worst_axis_1e-16_ohm_m2": 88.3}, "structure": {"cell": {"a": 4.21, "b": 24.583, "c": 6.856}, "sites": [["Sc", "4a", 0, 0.0192, 0], ["Sc", "4a", 0, 0.3259, 0.0226], ["Au", "4a", 0, 0.1076, 0.7469], ["Au", "4a", 0, 0.2738, 0.546], ["Au", "4a", 0, 0.4516, 0.7746], ["Al", "4a", 0, 0.1009, 0.3643], ["Al", "4a", 0, 0.2068, 0.8368], ["Al", "4a", 0, 0.2087, 0.2487], ["Al", "4a", 0, 0.3792, 0.4935], ["Al", "4a", 0, 0.4476, 0.1591]], "relaxed_in": "r²SCAN", "starting_structure": "a calculated one from the Alexandria database"}, "ground_state": {"method": "r²SCAN", "program": "dft", "energy_above_hull_meV_per_atom": 0, "magnetic_order": "none"}, "notes_on_the_results": {"notes": ["The plasma frequency is 4.78 eV along a, 2.83 along c and 1.61 along b, with a root mean square of 3.34. On their own k-mesh, these sums have 0.28 states per eV and atom at the Fermi level.", "The resistivity times λ is 11.8 × 10⁻¹⁶ Ω m² along a, 34.6 along c and 88.3 along b, with a harmonic mean of 24.0."]}, "run_times": {"this_property": ["r²SCAN single point with band energies, 10 runs (20 atoms, 120 k-points): from 13 s (bands at 62 k-points) to 2.0 min (bands at 977 k-points) on 16 vCPUs (AMD EPYC), summing to 12 min.", "BoltzTraP2, band interpolation and Boltzmann transport, 5 runs (20 atoms): from 3 s (8 bands, 62 irreducible k-points) to 18 s (9 bands, 1,955 irreducible k-points) on 4 vCPUs, summing to 33 s.", "Together these used 3.2 vCPU-hours."]}}